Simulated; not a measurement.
{"formula": "LiBeN", "space_group": "P2_1/c", "property": "point defect", "of": {"defect": "Al on Be's site"}, "method": {"name": "r²SCAN supercell at one k-point, searched from several starting structures in PBEsol, relaxed in VASP, given its energies by single points in our DFT code, corrected for its size, and set against HSE06's band edges", "program": "VASP 6.6.1 for the supercells' structures, with our DFT code for their energies, our DFT code for the band edges and the permittivity, and pydefect 0.10.1 for the correction", "known_error": "Twenty donors' levels were 0.15 eV from measured ones on average, but the seven deeper than 0.1 eV were 0.4 off and the worst 1.4; formation energies were 0.5 eV off for Schottky and Frenkel pairs, nearly all in halides, and a like calculation of neutral oxygen vacancies was 0.8 eV off. All those tests but the oxygen vacancies' had VASP's energies for the supercells, and not our DFT code's. The cells weren't relaxed again in our DFT code, which would usually change the energies only slightly. A capture's relaxation and emission peak are more sensitive to that."}, "notes": ["Charges from +1 to −1 were calculated, in a supercell of 96 atoms whose images lie 9.8 Å apart. There, at one mean-value k-point, away from Γ, VASP relaxed eleven defect structures with PBEsol, and then, with r²SCAN, the best at each charge that the defect held. A relaxation stops, often at its first step in the second functional, once it is predicted to gain under 4 meV more in the first or 8 meV in the second, and that gain is counted. One that runs out of steps may have up to 50 meV left. The size correction (after Kumagai and Oba) uses a static permittivity of 7.2 to 10.4 by axis.", "Aligned by the mean electrostatic potential, HSE06's valence-band top lies 0.66 eV below r²SCAN's, and its conduction-band bottom 0.01 eV below r²SCAN's, whose gap is 3.25 eV with the supercell's settings. Unless it is said below, a deep level stays put while those edges move, so its depth changes by that edge's shift.", "The remaining notes are on the crystal's structure and ground state.", "The gap in r²SCAN is typically 20 to 30% too narrow, by our tests."], "caution": "Some of these results are doubtful; see the notes after them.", "values": {"host_band_gap_eV": 3.9, "stable_charges": [1, 0, -1], "transition_levels": [{"charges": "+1/0", "above_valence_band_eV": 2.94, "below_conduction_band_eV": 0.96}, {"charges": "0/-1", "above_valence_band_eV": 3.43, "below_conduction_band_eV": 0.47}], "formation_energy_with_fermi_level_at_valence_band_top_eV": {"+1": -0.93, "0": 2.0, "-1": 5.43}, "formation_energy_with_fermi_level_in_mid_gap_eV": 1.02, "growth_for_these_energies": {"favours_the_defect": "most", "chemical_potentials_from_elements_at_0_K_eV": {"Al": -0.51, "Be": -0.24}, "in_equilibrium_with": ["elemental Li", "solid AlN from the Materials Project"]}, "unpaired_electrons": {"+1": 0, "0": 1, "-1": 0}, "capture_of_a_carrier": {"charge_before": 0, "captures": "hole", "zero_phonon_line_eV": 2.94, "relaxation_energy_eV": null, "mean_phonon_energy_meV": null, "huang_rhys_factor": null, "classical_barrier_to_nonradiative_capture_eV": null, "emission_peak_if_radiative_eV": null, "emission_width_at_300_K_eV": null}}, "structure": {"cell": {"a": 4.518, "b": 4.722, "c": 5.777, "beta": 125.09}, "sites": [["Li", "4e", 0.1763, 0.042, 0.4119], ["Be", "4e", 0.4189, 0.6073, 0.6071], ["N", "4e", 0.3482, 0.6958, 0.3001]], "relaxed_in": "r²SCAN", "starting_structure": "a measured one from the Crystallography Open Database"}, "ground_state": {"method": "r²SCAN", "program": "our DFT code", "energy_above_hull_meV_per_atom": 0, "magnetic_order": "none"}, "notes_on_the_results": {"notes": ["The formation energies and levels are from single points in our DFT code with r²SCAN, at the same k-point, on the structures that VASP relaxed: the perfect cell's and the defect's at charges of +1, 0 and −1. The elements' energies are our DFT code's too, as the chemical potentials are. The structures, the spins, the orbitals that decide which states count and the relaxation that follows a capture are VASP's. So are r²SCAN's own gap and band edges above.", "At a charge of +1, it has 3 N at 1.75 to 1.81 Å, where Be had 3 N at 1.62 to 1.67 Å, and lies 0.3 Å off the site. At a charge of 0, with one unpaired electron and 50% of the atoms' spin on one Al and two N, it has 3 N at 1.79 to 1.87 Å, where Be had 3 N at 1.62 to 1.67 Å, and lies 0.4 Å off the site. At a charge of −1, it has 3 N at 1.81 to 1.93 Å, where Be had 3 N at 1.62 to 1.67 Å, and lies 0.5 Å off the site.", "At a charge of 0 the defect can capture a hole from the valence-band top, which frees 2.94 eV. The energy that the atoms then give to phonons is too sensitive to the small forces that were left on the initial structure, so it isn't given, and nor is what follows from it. Any error in HSE06's gap passes into these energies.", "N₂ is taken as no richer than at 1000 K and 1 bar, and all else is at 0 K. With the Fermi level less than 0.93 eV above the valence-band top its energy is below zero, so it would form until it had pushed the Fermi level back.", "Only the nearest neighbours are listed, so longer bonds may be left out. HSE06 often makes so wide a gap too narrow, by a few tenths of an eV or, in the widest, by over 2 eV, so levels may lie further from one edge or both than is given, and one just inside the true gap may be missed. The edges' error also passes into the formation energies of charged states, and of those with a shallow or localised carrier.", "The remaining notes are on the crystal's structure and ground state.", "Only estimates put some other structures of this formula higher, so one may still be lower. They rest partly on a stored DFT result in our DFT code's r²SCAN+rVV10, shifted by a fit to the scale of our DFT code's r²SCAN, and partly on structures that a learned potential relaxed, and DFT didn't."]}, "run_times": {"this_property": ["Our DFT code, r²SCAN single point (12 atoms, 90 k-points): 7 s on 4 vCPUs (AMD EPYC).", "Our DFT code, HSE06 single point with band energies (12 atoms, 48 k-points, bands at 1 k-point): 16 s on 16 vCPUs (AMD EPYC).", "Our DFT code, r²SCAN single point with band energies (12 atoms, 180 k-points, bands at 4 k-points): 7 s on 4 vCPUs (AMD EPYC).", "Our DFT code, r²SCAN DFPT Γ-point phonons, permittivity and Born charges with their ground state (12 atoms, 90 k-points, further k-points of its own for the field's response): 19 s on 16 vCPUs (AMD EPYC).", "pydefect, finite-size charge corrections, 12 runs: 2 to 3 s each on 4 vCPUs (AMD EPYC), summing to 28 s.", "Our DFT code, r²SCAN single point, 4 runs (96 atoms, 1 k-point): from 24 s to 81 s (spin-polarised) on 4 vCPUs (Intel Xeon), summing to 2.8 min.", "Its runs, timed or not, include those on the perfect crystal, and any on an element, but not those behind its hull of competing phases."]}}